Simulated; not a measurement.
{"formula": "BaPtO3", "space_group": "P6_3mc", "property": "infrared spectrum", "method": {"name": "r²SCAN, from the harmonic vibrations at Γ and the Born charges", "program": "dft", "known_error": "In our tests of r²SCAN on 200 measured infrared and Raman lines of 41 crystals, half of the frequencies were within 1.6% and nine in ten within 7%, soft ones worst, but no intensity was compared with a measurement."}, "notes": ["Only a few kinds of bond are examined in naming a mode's motion, so it may also stretch others.", "The lines are at their harmonic, transverse frequencies. Stability away from Γ wasn't calculated. Intensities are areas, averaged over directions and for a mole of the formula as it's written. A relative one has the largest as 100, and is null where symmetry forbids the line. Brackets give the direction of the field that is absorbed. Only the main shares of the kinetic energy are given.", "The values leave out spin–orbit coupling.", "The remaining notes are on the crystal's structure and ground state.", "In our tests on compounds of Rh, Ir, Pd, Pt or Au with oxygen or a halogen, the gap in r²SCAN was typically 30 to 50% narrower than HSE06's, which may itself be too wide.", "With spin–orbit coupling a gap in r²SCAN is usually too narrow, so it needn't be nearer the real one than the gap without."], "caution": "The crystal's structure or ground state is in some doubt; see the notes after the results.", "values": {"infrared_active_lines": 7, "strongest_line_cm-1": 480, "its_intensity_km_per_mol": 1283, "total_intensity_km_per_mol": 2420, "highest_polar_longitudinal_frequency_cm-1": 628, "lines": [{"frequency_cm-1": 74, "symmetry": "A1 (∥ c)", "relative_intensity": 4, "raman_active": true, "kinetic_energy": "Ba 64%, Pt 30%"}, {"frequency_cm-1": 79, "symmetry": "A2", "relative_intensity": null, "raman_active": false, "kinetic_energy": "O 100%"}, {"frequency_cm-1": 93, "symmetry": "B1", "relative_intensity": null, "raman_active": false, "kinetic_energy": "Ba 100%"}, {"frequency_cm-1": 101, "symmetry": "E2", "relative_intensity": null, "raman_active": true, "kinetic_energy": "Ba 99%"}, {"frequency_cm-1": 104, "symmetry": "E1 (⊥ c)", "relative_intensity": 17, "raman_active": true, "kinetic_energy": "Ba 64%, Pt 29%"}, {"frequency_cm-1": 155, "symmetry": "E2", "relative_intensity": null, "raman_active": true, "kinetic_energy": "Pt 88%"}, {"frequency_cm-1": 281, "symmetry": "E2", "relative_intensity": null, "raman_active": true, "kinetic_energy": "O 100%"}, {"frequency_cm-1": 288, "symmetry": "B2", "relative_intensity": null, "raman_active": false, "kinetic_energy": "O 100%"}, {"frequency_cm-1": 330, "symmetry": "B1", "relative_intensity": null, "raman_active": false, "kinetic_energy": "Pt 94%"}, {"frequency_cm-1": 388, "symmetry": "E1 (⊥ c)", "relative_intensity": 13, "raman_active": true, "kinetic_energy": "O 91%"}, {"frequency_cm-1": 436, "symmetry": "E2", "relative_intensity": null, "raman_active": true, "kinetic_energy": "O 89%", "motion": "stretches Pt–O"}, {"frequency_cm-1": 480, "symmetry": "A1 (∥ c)", "relative_intensity": 100, "raman_active": true, "kinetic_energy": "O 82%, Pt 18%", "motion": "stretches Pt–O"}, {"frequency_cm-1": 500, "symmetry": "E1 (⊥ c)", "relative_intensity": 0, "raman_active": true, "kinetic_energy": "O 100%", "motion": "stretches Pt–O"}, {"frequency_cm-1": 518, "symmetry": "B1", "relative_intensity": null, "raman_active": false, "kinetic_energy": "O 100%", "motion": "stretches Pt–O"}, {"frequency_cm-1": 551, "symmetry": "E2", "relative_intensity": null, "raman_active": true, "kinetic_energy": "O 100%", "motion": "stretches Pt–O"}, {"frequency_cm-1": 555, "symmetry": "E1 (⊥ c)", "relative_intensity": 54, "raman_active": true, "kinetic_energy": "O 90%", "motion": "stretches Pt–O"}, {"frequency_cm-1": 600, "symmetry": "B1", "relative_intensity": null, "raman_active": false, "kinetic_energy": "O 94%", "motion": "stretches Pt–O"}, {"frequency_cm-1": 624, "symmetry": "A1 (∥ c)", "relative_intensity": 0, "raman_active": true, "kinetic_energy": "O 100%", "motion": "stretches Pt–O"}]}, "structure": {"cell": {"a": 5.703, "c": 5.557}, "sites": [["Ba", "2b", "1/3", "2/3", 0], ["Pt", "2a", 0, 0, 0.1271], ["O", "6c", 0.1502, 0.8498, 0.3757]], "relaxed_in": "r²SCAN", "starting_structure": "a calculated one from the Alexandria database"}, "ground_state": {"method": "r²SCAN", "program": "dft", "energy_above_hull_meV_per_atom": 23, "magnetic_order": "none"}, "notes_on_the_results": {"notes": ["By symmetry, the optical modes are 5E2, seen in Raman spectra alone; 3A1 + 4E1, seen in both Raman and infrared spectra; and A2 + 4B1 + B2, seen in neither.", "The Born charges, as means over directions and each element's atoms, are 2.94 for Ba, 2.58 for Pt and −1.84 for O. A line's dipole needn't follow from the mean Born charges, since their principal values run from 1.31 to 5.10 for Pt and from −2.60 to −1.00 for O.", "The remaining notes are on the crystal's structure and ground state.", "The crystal lies 23 meV per atom above another structure of this formula, one built by analogy with a form of BaMnO₃, in space group P6_3cm."]}, "run_times": {"this_property": ["r²SCAN DFPT Γ-point phonons, permittivity and Born charges with their ground state (10 atoms, 5×5×5 k-mesh, further k-points of its own for the field's response): 20 s on 16 vCPUs (AMD EPYC)."]}}